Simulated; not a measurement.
{"series": "A free film of a compound in the phase polar orthorhombic (Pca2₁) with (111) faces, 5 layers of cations thick, at +3% biaxial strain, bare", "what_changes": "the compound", "about": "These values are gathered from the members' own records, and the series may have further members that aren't given here. A pair of members is compared in the methods that have both. The methods disagree on it if two put it in opposite orders, each by more than any stated margin, and it's otherwise too close to tell if one is within that margin. Signs are counted likewise. A percentage is null where the mean size is within the margin. Agreement between methods doesn't show that they're right.", "quantities": [{"quantity": "the film's energy over the compound's usual crystal, in meV per cation", "methods_and_checks": ["Single points, in VASP unless another code is named, on r²SCAN+rVV10 structures that the learned potential PET-MAD searched, at 0 K with static nuclei. One-shot HSE06 is HSE06's energy and levels on r²SCAN+rVV10's orbitals, without self-consistency. r²SCAN+rVV10's bare surface energies, as means over Wulff shapes, against 17 measured on oxides, nearly all by calorimetry on powders: 28% off on average (our mark is 25%), and 7 are too large in size; the changes between them are 79% off (mark 50%), and 37 of 49 go the right way. This missed our marks. The measurements disagree too: monoclinic ZrO2 has 3.45 J/m² by its heat of solution (Radha et al., 2009), and 1.93 by that of adsorbing water (Drazin and Castro, 2015). r²SCAN+rVV10's shifts of the outer atoms, against 18 from diffraction on TiO2, Al2O3, MgO and ZnO: 64% off on average (our mark is 40%), and 12 are too large in size; 16 of 18 have the right sign. This missed our marks. A search with twice the effort, from another seed, found a lower form, by over 0.02 J/m², in 0 of 40 bare films that keep their phase. The largest gain was 0.00 J/m², or 0% of their mean surface energy. The records give the forms so found, but a film with no such start may have missed as much."], "members": [{"member": "HfO2", "note": "Its faces have over 11 μC/cm² of uncancelled charge.", "r²SCAN+rVV10": 643.1, "r²SCAN": 577.4, "PBEsol": 552.5, "LDA": 633.9, "one-shot HSE06": 549.6}, {"member": "ZrO2", "note": "Its faces have over 11 μC/cm² of uncancelled charge.", "r²SCAN+rVV10": 576.3, "r²SCAN": 515.4, "PBEsol": 509.1, "LDA": 584.9, "one-shot HSE06": 507.2}, {"member": "Hf0.5Zr0.5O2", "note": "Its faces have over 11 μC/cm² of uncancelled charge.", "r²SCAN+rVV10": 601.9, "r²SCAN": 538.6, "PBEsol": 524.9, "LDA": 602.6, "one-shot HSE06": 522.1}], "agreement": {"margin": 3.0, "all methods": {"on_each_member's_sign": {"agree": 3, "disagree": 0}, "on_each_pair's_order": {"agree": 3, "disagree": 0}}, "r²SCAN against r²SCAN+rVV10": {"on_each_member's_sign": {"agree": 3, "disagree": 0}, "on_each_pair's_order": {"agree": 3, "disagree": 0}, "mean_difference": -63.3, "mean_absolute_difference_as_percent_of_the_mean_size": 10.4, "mean_absolute_difference_in_changes_between_members_as_percent_of_their_mean_size": 7.2}, "PBEsol against r²SCAN+rVV10": {"on_each_member's_sign": {"agree": 3, "disagree": 0}, "on_each_pair's_order": {"agree": 3, "disagree": 0}, "mean_difference": -78.3, "mean_absolute_difference_as_percent_of_the_mean_size": 12.9, "mean_absolute_difference_in_changes_between_members_as_percent_of_their_mean_size": 35.0}, "LDA against r²SCAN+rVV10": {"on_each_member's_sign": {"agree": 3, "disagree": 0}, "on_each_pair's_order": {"agree": 3, "disagree": 0}, "mean_difference": 0.0333, "mean_absolute_difference_as_percent_of_the_mean_size": 1.0, "mean_absolute_difference_in_changes_between_members_as_percent_of_their_mean_size": 26.6}, "one-shot HSE06 against r²SCAN+rVV10": {"on_each_member's_sign": {"agree": 3, "disagree": 0}, "on_each_pair's_order": {"agree": 3, "disagree": 0}, "mean_difference": -80.8, "mean_absolute_difference_as_percent_of_the_mean_size": 13.3, "mean_absolute_difference_in_changes_between_members_as_percent_of_their_mean_size": 36.5}}}, {"quantity": "the film's gap, in eV", "methods_and_checks": ["Single points, in VASP unless another code is named, on r²SCAN+rVV10 structures that the learned potential PET-MAD searched, at 0 K with static nuclei. One-shot HSE06 is HSE06's energy and levels on r²SCAN+rVV10's orbitals, without self-consistency. The crystals' ionisation energies in HSE06, one-shot or self-consistent, against 9 from photoemission on oxides and GaN: 7% off on average (our mark is 10%), and 3 are too large in size; the changes between them are 71% off (mark 50%), and 24 of 27 go the right way. This missed our marks. A search with twice the effort, from another seed, found a lower form, by over 0.02 J/m², in 0 of 40 bare films that keep their phase. The largest gain was 0.00 J/m², or 0% of their mean surface energy. The records give the forms so found, but a film with no such start may have missed as much. One-shot gaps are wider than self-consistent ones by 10% in TiO2, 32% in CeO2, and within 5% of them in our other compounds that had both."], "members": [{"member": "HfO2", "note": "Its faces have over 11 μC/cm² of uncancelled charge.", "r²SCAN+rVV10": 3.69, "one-shot HSE06": 4.89}, {"member": "ZrO2", "note": "Its faces have over 11 μC/cm² of uncancelled charge.", "r²SCAN+rVV10": 3.72, "one-shot HSE06": 4.92}, {"member": "Hf0.5Zr0.5O2", "note": "Its faces have over 11 μC/cm² of uncancelled charge.", "r²SCAN+rVV10": 3.75, "one-shot HSE06": 4.95}], "agreement": {"margin": 0.05, "one-shot HSE06 against r²SCAN+rVV10": {"on_each_member's_sign": {"agree": 3, "disagree": 0}, "on_each_pair's_order": {"agree": 1, "disagree": 0, "too_close_to_tell": 2}, "mean_difference": 1.2, "mean_absolute_difference_as_percent_of_the_mean_size": 32.3, "mean_absolute_difference_in_changes_between_members_as_percent_of_their_mean_size": null}}}, {"quantity": "the vacuum's level beside the polarisation's negative face, over that beside its positive one, in eV", "methods_and_checks": ["Single points, in VASP unless another code is named, on r²SCAN+rVV10 structures that the learned potential PET-MAD searched, at 0 K with static nuclei. One-shot HSE06 is HSE06's energy and levels on r²SCAN+rVV10's orbitals, without self-consistency. It hasn't been checked against measurements. A search with twice the effort, from another seed, found a lower form, by over 0.02 J/m², in 0 of 40 bare films that keep their phase. The largest gain was 0.00 J/m², or 0% of their mean surface energy. The records give the forms so found, but a film with no such start may have missed as much."], "members": [{"member": "HfO2", "note": "Its faces have over 11 μC/cm² of uncancelled charge.", "r²SCAN+rVV10": 0.81, "r²SCAN": 0.81, "PBEsol": 0.73, "LDA": 0.73}, {"member": "ZrO2", "note": "Its faces have over 11 μC/cm² of uncancelled charge.", "r²SCAN+rVV10": 0.38, "r²SCAN": 0.38, "PBEsol": 0.34, "LDA": 0.34}, {"member": "Hf0.5Zr0.5O2", "note": "Its faces have over 11 μC/cm² of uncancelled charge.", "r²SCAN+rVV10": 0.53, "r²SCAN": 0.53, "PBEsol": 0.47, "LDA": 0.47}], "agreement": {"margin": 0.05, "all methods": {"on_each_member's_sign": {"agree": 3, "disagree": 0}, "on_each_pair's_order": {"agree": 3, "disagree": 0}}, "r²SCAN against r²SCAN+rVV10": {"on_each_member's_sign": {"agree": 3, "disagree": 0}, "on_each_pair's_order": {"agree": 3, "disagree": 0}, "mean_difference": 0.0, "mean_absolute_difference_as_percent_of_the_mean_size": 0.0, "mean_absolute_difference_in_changes_between_members_as_percent_of_their_mean_size": 0.0}, "PBEsol against r²SCAN+rVV10": {"on_each_member's_sign": {"agree": 3, "disagree": 0}, "on_each_pair's_order": {"agree": 3, "disagree": 0}, "mean_difference": -0.06, "mean_absolute_difference_as_percent_of_the_mean_size": 10.5, "mean_absolute_difference_in_changes_between_members_as_percent_of_their_mean_size": 9.3}, "LDA against r²SCAN+rVV10": {"on_each_member's_sign": {"agree": 3, "disagree": 0}, "on_each_pair's_order": {"agree": 3, "disagree": 0}, "mean_difference": -0.06, "mean_absolute_difference_as_percent_of_the_mean_size": 10.5, "mean_absolute_difference_in_changes_between_members_as_percent_of_their_mean_size": 9.3}}}, {"quantity": "the polar shift in the film's middle, as a percentage of the crystal's", "methods_and_checks": ["Single points, in VASP unless another code is named, on r²SCAN+rVV10 structures that the learned potential PET-MAD searched, at 0 K with static nuclei. One-shot HSE06 is HSE06's energy and levels on r²SCAN+rVV10's orbitals, without self-consistency. It hasn't been checked against measurements. A search with twice the effort, from another seed, found a lower form, by over 0.02 J/m², in 0 of 40 bare films that keep their phase. The largest gain was 0.00 J/m², or 0% of their mean surface energy. The records give the forms so found, but a film with no such start may have missed as much."], "members": [{"member": "HfO2", "note": "Its faces have over 11 μC/cm² of uncancelled charge.", "r²SCAN+rVV10": 67.0}, {"member": "ZrO2", "note": "Its faces have over 11 μC/cm² of uncancelled charge.", "r²SCAN+rVV10": 59.0}, {"member": "Hf0.5Zr0.5O2", "note": "Its faces have over 11 μC/cm² of uncancelled charge.", "r²SCAN+rVV10": 66.0}]}]}